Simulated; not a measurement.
{"step": "CHC* → CH* + C*", "face": "W(110)", "about": "Part of a network of reactions for the thermal atomic layer deposition of W on itself. The slab was cut from the crystal at rev-vdW-DF2's lattice (a = 3.172 Å), and is 6.7 Å thick, with its lowest 50% of atoms held. In rev-vdW-DF2's tests of this slab with Cl, CO and an adatom, a finer k-mesh than the energies' moved an energy of adsorption by up to 0.04 eV (2.1%), a wider cell (where the site was the same) by 0.010 eV (0.5%), and more held layers by 0.02 eV (0.8%), where the percentages are of those energies' mean size.", "method": "Plane-wave PAW DFT in our DFT code. rev-vdW-DF2 made the structures and vibrations, from starts that learned potentials proposed, and r²SCAN+rVV10, optB88-vdW and RPBE are single points on those structures. optB88-vdW is close kin to rev-vdW-DF2, so their agreement shows little, and RPBE has no dispersion, so it binds large fragments too weakly. A star marks what is adsorbed. Each fragment is alone in its cell on a clean face, where a film that grows is crowded and rough. Energies are electronic, with no zero-point energy unless they say so. The slab is W64, with its lowest 32 atoms held, in a cell of 1.14 nm² by 22.5 Å, with a dipole correction. Its k-mesh is 3×3 for structures and 3×3 for energies, which are extrapolated from a Gaussian smearing of 0.2 eV. Each energy had a search for lower electronic states. rev-vdW-DF2's also tested for a magnet, and the other methods have spin only where it found one. Wavenumbers are with the slab held still, so by the reduced mass the stretch of a bond to one of its atoms is too low, by up to about half where that atom is much the lighter. Reactants and products are each at their lowest found, and apart, from runs that aren't among those timed here. Atoms count as bonded within 1.22 times the sum of their covalent radii plus 0.1 Å, and hollows of different stacking aren't told apart.", "search": "The learned potential PET-MAD began 18 scans and 40 guesses with the bonds half made, and refined the lowest, which it also tried at 24 other places. Another learned potential climbed from 32 copies of the lowest tops. DFT tried 1 of the lowest paths, and a lower one may exist. Moves between sites and conformers are taken to be faster than the step. One calculator jumped between all these structures, which is the likely cause of any warning on its trajectory's energy.", "known_errors": ["Against 15 barriers of small molecules on Ru, Rh, Ir and NiAl, derived from measurements (three are those of functionals that match molecular beams, one of them RPBE), the mean absolute error was 0.41 eV (46% of the mean size) in rev-vdW-DF2, 0.50 (55%) in r²SCAN+rVV10, 0.35 (39%) in optB88-vdW and 0.16 (18%) in RPBE. On average rev-vdW-DF2 put the 7 from the gas 0.56 eV (77%) too low, the 5 splittings on the surface 0.29 eV (31%) too low and the 3 recombinations 0.28 eV (22%) too high. In rev-vdW-DF2, 29 differences between them of over 0.2 eV (0.87 on average) were 58% off, and 86% had the right sign. So rev-vdW-DF2 missed our pass mark (0.2 eV and 25%, with differences under 50% off and 85% right in sign). RPBE met it. Trends between faces are barely tested. No measured case had a halogen, a precursor or a large ligand, or was on Mo or a silicide.", "A random 162 steps were searched again on PET-MAD alone, about three times as hard and from another seed. In rev-vdW-DF2 its top was over 0.1 eV lower (about 14% of a typical barrier) in 24, and that much higher in 11. Only 10 of the lower ones were converged saddles that lead to the products, and those were at most 0.5 eV lower.", "As a test of the program alone, VASP made r²SCAN+rVV10 single points on the same structures for 1099 steps of smaller fragments without spin. Its barriers differed from our DFT code's by a mean 0.004 eV (0.6% of their mean size), and by at most 0.03."], "outcome": "The top is a saddle that was converged on DFT's forces, with a negative curvature along its mode. DFT relaxations from its two sides gave the structures before and after it. Those could stop at 0.05 eV/Å, so either may be a shelf and no true minimum.", "top_above_the_reactants_eV": {"rev-vdW-DF2": 1.34, "r²SCAN+rVV10": 1.36, "optB88-vdW": 1.34, "RPBE": 1.33, "range": "0.03 eV, 2% of their mean size (0.02 eV without RPBE)"}, "reaction_energy_eV": {"rev-vdW-DF2": -0.09, "r²SCAN+rVV10": -0.22, "optB88-vdW": -0.07, "RPBE": -0.01, "range": "0.21 eV, of values near zero (0.15 eV without RPBE)", "signs": "too near zero to tell"}, "rates": {"about": "By transition-state theory, at kT/h over the highest in free energy of the top and the two sides, with no tunnelling, diffusion or count of equivalent paths. Where two fragments meet, a constant is per site, and is to be multiplied by both coverages. The adsorbate's atoms vibrate harmonically on a rigid slab, with imaginary modes and those under 50 cm⁻¹ raised to that, which understates the entropy of what is loosely bound.", "°C": [200, 300, 400], "forward": {"rev-vdW-DF2_zero_point_change_to_the_top_eV": -0.07, "rev-vdW-DF2_prefactor_over_the_top_at_300_°C_per_s": "1.2e+13", "log10_rate_constant_per_s": {"rev-vdW-DF2": [-0.5, 1.9, 3.6], "r²SCAN+rVV10": [-0.7, 1.8, 3.5], "optB88-vdW": [-0.5, 1.9, 3.6], "RPBE": [-0.5, 2.0, 3.7], "range": [0.2, 0.2, 0.2], "range_without_RPBE": [0.2, 0.1, 0.1]}}, "backward": {"rev-vdW-DF2_zero_point_change_to_the_top_eV": -0.02, "rev-vdW-DF2_prefactor_over_the_top_at_300_°C_per_s": "6.5e+12", "log10_rate_constant_per_s": {"rev-vdW-DF2": [-2.2, 0.4, 2.3], "r²SCAN+rVV10": [-3.8, -0.8, 1.2], "optB88-vdW": [-1.9, 0.7, 2.5], "RPBE": [-1.3, 1.2, 3.0], "range": [2.5, 2.0, 1.8], "range_without_RPBE": [1.9, 1.5, 1.3]}}}, "in_rev-vdW-DF2": {"apart": {"CHC*": "C to 3 W (×2)", "CH*": "C to 4 W", "C*": "C to 5 W"}, "along_the_path": {"before": {"eV_against_the_top_on_the_structures_mesh": -0.79, "parting_C1–C2_Å": 1.42, "bonded": "C to 3 W (×2)"}, "top": {"eV_against_the_top_on_the_structures_mesh": 0.0, "parting_C1–C2_Å": 2.01, "bonded": "C to 3 W (×2)"}, "after": {"eV_against_the_top_on_the_structures_mesh": -1.03, "parting_C1–C2_Å": 3.18, "bonded": "C to 4 W; C to 3 W"}}, "at_the_top": {"bonds_to_the_slab_Å": {"C1–W(s)": [2.01, 2.04, 2.31], "C2–W(s)": [2.09, 2.19, 2.32]}, "own_bonds_Å": {"C2–H3": 1.1}, "bader_charge_e": -1.75, "bader_charges_e": {"C1": -1.01, "C2": -0.84, "H3": 0.1}, "work_function_eV": {"clean": 5.02, "with_it": 4.99}, "d_band_centre_of_the_bonded_atoms_when_clean_eV": 0.0, "largest_move_of_a_slab_atom_Å": 0.09, "wavenumbers_cm-1": "451i 254 402 523 562 589 698 841 3041", "structure_Å": "C1 0.00 0.00 1.25; C2 -0.41 1.96 1.39; H3 -0.43 2.08 2.48; W(s) -1.69 1.01 0.04; W(s) -0.69 -1.52 0.07; W(s) 1.21 1.03 0.02; W(s) 0.23 3.57 0.06"}}, "run_times": ["a search for a fragment's poses with the learned potential PET-MAD (67 atoms): 76 s on 16 vCPUs (AMD EPYC).", "a search for a step's saddles with the learned potential PET-MAD (67 atoms): 220 s on 16 vCPUs (Intel Xeon).", "rev-vdW-DF2 search for a saddle and its ends in our DFT code, with the learned potential PET-MAD choosing the steps (67 atoms): 1,170 s on 16 vCPUs (Intel Xeon).", "rev-vdW-DF2 relaxation of a slab in our DFT code (64 atoms): 78 s on 16 vCPUs (Intel Xeon).", "rev-vdW-DF2 single point on a slab in our DFT code, with a search for lower electronic states, 3 runs (64 to 67 atoms): 35 to 362 s each on 16 vCPUs (AMD EPYC, Intel Xeon).", "r²SCAN+rVV10 single point on a slab in our DFT code, with a search for lower electronic states, 2 runs (64 to 67 atoms): 196 to 297 s each on 16 vCPUs (Intel Xeon).", "optB88-vdW single point on a slab in our DFT code, with a search for lower electronic states, 2 runs (64 to 67 atoms): 75 to 156 s each on 16 vCPUs (AMD EPYC, Intel Xeon).", "RPBE single point on a slab in our DFT code, with a search for lower electronic states, 2 runs (64 to 67 atoms): 36 to 56 s each on 16 vCPUs (AMD EPYC, Intel Xeon).", "searches for saddles and their ends with a learned potential, and not DFT (67 atoms): 24 s on one shared H100.", "rev-vdW-DF2 force constants of an adsorbate by finite differences in our DFT code (67 atoms): 430 s on 16 vCPUs (AMD EPYC)."]}